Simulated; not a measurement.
{"formula": "B4CO4", "space_group": "I-4", "property": "piezoelectric response", "method": {"name": "r²SCAN, from the Berry phases and stresses of strained cells, the Born charges and the vibrations at Γ, at 0 K", "program": "dft", "known_error": "In our tests of r²SCAN on three crystals like wurtzite, d₃₃ was 2 to 20% from the measured one, and a soft crystal's coefficients, or those whose electrons' and atoms' parts largely cancel, can be much further off."}, "notes": ["The coefficients are the independent ones of one domain, in Voigt's notation, with x along a and y in the plane of a and b. e is for a held strain, and d for a free crystal. Both change sign in the inverted crystal.", "The remaining notes are on the crystal's structure and ground state.", "The gap in r²SCAN is typically 20 to 30% too narrow, by our tests."], "structure": {"cell": {"a": 5.7, "c": 3.69}, "sites": [["B", "8g", 0.1027, 0.1958, 0.2498], ["C", "2a", 0, 0, 0], ["O", "8g", 0.1113, 0.7163, 0.4609]], "relaxed_in": "r²SCAN", "starting_structure": "a calculated one from the Open Quantum Materials Database"}, "values": {"largest_longitudinal_e_C_per_m2": 0.82, "largest_longitudinal_d_pC_per_N": 1.4, "largest_shear_d_pC_per_N": 2.5, "size_of_hydrostatic_d_pC_per_N": 0.0, "largest_longitudinal_g_mV_m_per_N": 21.2, "largest_thickness_coupling_k2_percent": 1.5, "largest_shear_thickness_coupling_k2_percent": 2.7, "largest_clamped_film_e31f_C_per_m2": 0.73, "largest_harvesting_figure_GPa": 8.1, "e_C_per_m2": {"e14": 0.45, "e15": -0.57, "e31": -0.44, "e36": 0.52}, "d_pC_per_N": {"d14": 1.6, "d15": -2.0, "d31": -1.0, "d36": 1.4}, "elastic_constants_GPa": {"C11": 516, "C12": 164, "C13": 140, "C33": 482, "C44": 289, "C66": 280, "C16": -56.9}}, "ground_state": {"method": "r²SCAN", "program": "dft", "energy_above_hull_meV_per_atom": 77, "magnetic_order": "none"}, "notes_on_the_results": {"notes": ["The longitudinal e is largest in size along (x, y, z) = (0.29, 0.76, 0.58), at +0.82 C/m². Of that, +0.99 comes from the electrons with the atoms held, and −0.17 from the atoms' shifts, to which the vibration at 1174 cm⁻¹ (54% C and 44% B, by kinetic energy) gives −0.15.", "A plate's most nearly longitudinal thickness vibration has a coupling k² of up to 1.5%, with the plate's normal along (x, y, z) = (0.24, 0.78, 0.58). Along it, the static permittivity with the cell held is 7.5, and the stiffness against stretching is 641 GPa. A shear thickness vibration's k² is up to 2.7%, with the normal along (x, y, z) = (0.33, 0.95, 0.00). Its motion is along (x, y, z) = (0.00, 0.00, 1.00), with an e of 0.73 C/m² in size and a stiffness at zero field of 289 GPa. The static permittivity along that normal is 7.5.", "In a film that its substrate holds in the plane, the transverse coefficient e₃₁,f, which is the charge on its faces for a stretch in the plane, is up to 0.73 C/m² in size, with the film's normal along (x, y, z) = (0.91, 0.40, 0.07). With that normal, e₃₁,f is +0.73 C/m² for a stretch along (x, y, z) = (−0.33, 0.63, 0.70), against −0.70 for one across that. Of the +0.73, +0.84 comes from the electrons with the atoms held, and −0.11 from the atoms' shifts, to which the vibration at 1174 cm⁻¹ (54% C and 44% B, by kinetic energy) gives −0.20. The harvesting figure e₃₁,f²/ε is up to 8.1 GPa, with the normal along (x, y, z) = (0.91, 0.41, 0.07), where the film's relative permittivity is 7.5.", "In size, the largest longitudinal d is 1.4 pC/N, along (x, y, z) = (0.26, 0.77, 0.58). The largest voltage coefficient g of a plate with electrodes on its faces, which is d over the free crystal's permittivity, both along its normal, is 21.2 mV m/N, along (x, y, z) = (0.26, 0.78, 0.58). The largest shear coefficient of any cut is 2.5 pC/N in size, with the field along (x, y, z) = (0.33, 0.95, 0.00), and the shear in a plane that contains the field. The crystal isn't polar, so an equal pressure on all sides gives no polarisation."]}, "run_times": {"this_property": ["r²SCAN DFPT Γ-point phonons, permittivity and Born charges with their ground state (9 atoms, 160 k-points, further k-points of its own for the field's response): 17 s on 16 vCPUs (Intel Xeon).", "r²SCAN single point with Berry-phase polarisation, 5 runs (9 atoms, 7×7×7 k-mesh): 10 to 35 s each on 4 vCPUs (Intel Xeon), summing to 1.8 min.", "Together these used 12 vCPU-minutes."]}}